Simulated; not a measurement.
{"material": "amorphous LuTaO₄ on GaN", "family": "amorphous insulators on GaN and silicon carbide", "design": {"channel": "GaN", "host": "Lu", "guest": "Ta", "share": 0.5, "nitrogen": 0}, "what": "one cell of amorphous LuTaO₄", "formula": "Lu16Ta16O64", "method": "Quenched from the melt with the learned potential PET-MAD, which also gave the vibrations, and relaxed with its cell in r²SCAN (our DFT code). The gap with vibrations is from one snapshot, so its difference from the gap at rest is noisy. A gap is at Γ. It passes over one filled level for every 20 anions, and up to as many empty ones that are spread over fewer than ten atoms. The optical permittivity is from r²SCAN in VASP.", "check_against_measurements": {"summary": "Barriers for holes were compared with 18 photoemission values from three groups, mostly of simple oxides on GaN. A change of insulator within one group's values was 0.63 eV off, against 1.03 eV for predicting no change, but among the metal oxides alone it was hardly better than predicting no change. Barriers for electrons failed the same check (1.6 eV off, no better than no change), and oxynitrides, the interface's own dipole and the other properties are unchecked.", "properties": {"barrier for holes": {"bar": "missed, with an error in a change of 0.63 eV, where 0.5 was allowed and predicting no change gives 1.03", "least_change_taken_as_resolved": "0.65 eV"}}, "failed": {"barrier for electrons": "an error in a change of 1.63 eV, against a bar of 0.50 and 1.60 for predicting no change"}}, "known_limit": "Against 12 measured cases on GaN and SiC, ten of this method's conduction edges were within about 0.8 eV, as often high as low. MgO's was about 3 eV too low, and that of an oxide of Al and Ti 1.5 eV too high. So a change in the barrier for electrons between insulators was no better than predicting none.", "caveats": ["By our own rule, a cell is partly crystallised if its cations' strongest Bragg peak is over half a perfect crystal's. Glassy ones have 0.15 to 0.4 of it, and some lie between.", "The hybrid's gaps of these glasses can miss those of real films by about 2 eV either way. Silica's is 9.9 eV against a measured 8.9 (Afanas'ev and Stesmans, 2000), and MgO's barriers on GaN are 2.3 eV for holes and 0.1 for electrons, against a measured 1.2 and 2.8 (Supardan and colleagues, 2019)."], "quench_ps": 14.4, "partly_crystallised": false, "density_g_cm3": 8.351, "optical_permittivity_zz": 3.875, "gap_ev": {"r2scan": 4.244, "hse06": 5.394, "dielectric_dependent_pbe0": 6.242, "dielectric_dependent_pbe0_with_vibrations": 6.131}, "cations": {"Lu": {"anions_around": 6.625, "median_bond_angstrom": 2.257}, "Ta": {"anions_around": 5.562, "median_bond_angstrom": 1.956}}, "largest_force_left_ev_angstrom": 0.042, "structure_from_learned_potential": {"lattice_angstrom": [[10.994, 0.0, 0.0], [0.0, 10.994, 0.0], [0.0, 0.0, 10.994]], "sites_fractional": [["Lu", 0.3797, 0.477, 0.795], ["O", 0.5446, 0.1989, 0.2458], ["O", 0.7189, 0.7047, 0.508], ["O", 0.7899, 0.4492, 0.5946], ["Lu", 0.9322, 0.2626, 0.9209], ["Ta", 0.6574, 0.1791, 0.106], ["Ta", 0.4014, 0.5325, 0.0867], ["Ta", 0.671, 0.509, 0.0089], ["O", 0.0655, 0.2966, 0.2902], ["O", 0.8041, 0.1381, 0.0058], ["O", 0.2969, 0.9271, 0.708], ["Ta", 0.1532, 0.0487, 0.7271], ["O", 0.1503, 0.6937, 0.5494], ["O", 0.8432, 0.8817, 0.6881], ["O", 0.539, 0.1502, 0.984], ["Ta", 0.9753, 0.5486, 0.8523], ["Ta", 0.4144, 0.9494, 0.5767], ["O", 0.3484, 0.9689, 0.2273], ["Lu", 0.6099, 0.6337, 0.3453], ["O", 0.8125, 0.2356, 0.2524], ["O", 0.0036, 0.432, 0.9965], ["O", 0.9623, 0.7893, 0.4596], ["O", 0.225, 0.1212, 0.3818], ["O", 0.1167, 0.6274, 0.8029], ["O", 0.7004, 0.0397, 0.1943], ["Lu", 0.0457, 0.6199, 0.3857], ["O", 0.6424, 0.7571, 0.778], ["O", 0.9964, 0.6743, 0.2053], ["Ta", 0.5061, 0.3728, 0.5343], ["Lu", 0.011, 0.7827, 0.6608], ["Lu", 0.6821, 0.1133, 0.3928], ["O", 0.5111, 0.8207, 0.5934], ["O", 0.8645, 0.9927, 0.3607], ["O", 0.2383, 0.3429, 0.925], ["Lu", 0.1732, 0.6877, 0.1156], ["Lu", 0.2514, 0.7686, 0.8356], ["O", 0.563, 0.5473, 0.164], ["Lu", 0.9071, 0.065, 0.1737], ["O", 0.3885, 0.2911, 0.4088], ["O", 0.4422, 0.2824, 0.8102], ["Lu", 0.1174, 0.9332, 0.3966], ["O", 0.5282, 0.5309, 0.9242], ["O", 0.0774, 0.8878, 0.8113], ["O", 0.527, 0.0298, 0.6858], ["O", 0.6945, 0.9545, 0.5138], ["Ta", 0.8715, 0.3177, 0.6364], ["Ta", 0.3736, 0.8099, 0.3001], ["O", 0.5381, 0.8137, 0.3261], ["O", 0.7882, 0.2418, 0.7679], ["O", 0.8969, 0.6347, 0.7206], ["O", 0.0121, 0.323, 0.5246], ["O", 0.9623, 0.6776, 0.9785], ["Ta", 0.8018, 0.8423, 0.425], ["O", 0.8171, 0.226, 0.4888], ["Ta", 0.6647, 0.8969, 0.6908], ["Lu", 0.1403, 0.3391, 0.1095], ["O", 0.5934, 0.4546, 0.4211], ["O", 0.5907, 0.2354, 0.5766], ["O", 0.2244, 0.1751, 0.6435], ["O", 0.0698, 0.9709, 0.2174], ["O", 0.1848, 0.4935, 0.4337], ["O", 0.4711, 0.0559, 0.4335], ["O", 0.1906, 0.7538, 0.3035], ["O", 0.341, 0.6427, 0.6967], ["O", 0.8964, 0.4875, 0.352], ["Ta", 0.2895, 0.5951, 0.5356], ["O", 0.7805, 0.5083, 0.8758], ["Lu", 0.6055, 0.1765, 0.7805], ["Lu", 0.7033, 0.5982, 0.6859], ["Lu", 0.2022, 0.2957, 0.4865], ["O", 0.9802, 0.3904, 0.7622], ["Lu", 0.1971, 0.0177, 0.0837], ["O", 0.046, 0.1683, 0.057], ["O", 0.7017, 0.0042, 0.8214], ["O", 0.245, 0.5017, 0.1604], ["Ta", 0.3797, 0.1423, 0.3073], ["O", 0.7027, 0.3509, 0.0629], ["O", 0.4285, 0.3664, 0.0585], ["Ta", 0.3599, 0.2293, 0.9533], ["O", 0.7341, 0.6628, 0.059], ["O", 0.3037, 0.8835, 0.455], ["O", 0.2189, 0.839, 0.0119], ["O", 0.885, 0.9024, 0.0501], ["O", 0.3316, 0.4248, 0.5976], ["O", 0.4048, 0.6458, 0.4208], ["Lu", 0.8892, 0.9738, 0.8627], ["O", 0.7758, 0.7611, 0.2741], ["O", 0.3757, 0.701, 0.1651], ["Ta", 0.9158, 0.3232, 0.3632], ["O", 0.3149, 0.606, 0.9522], ["O", 0.2652, 0.0911, 0.9005], ["O", 0.0084, 0.1206, 0.8011], ["O", 0.5453, 0.4745, 0.6723], ["O", 0.3016, 0.1866, 0.137], ["Ta", 0.8719, 0.7443, 0.1116], ["O", 0.0818, 0.977, 0.5881]]}, "structure_after_r2scan": {"lattice_angstrom": [[11.307, -0.061, 0.105], [-0.061, 10.974, 0.179], [0.105, 0.179, 10.77]], "sites_fractional": [["Lu", 0.3944, 0.477, 0.7968], ["O", 0.5442, 0.1954, 0.2394], ["O", 0.7177, 0.7074, 0.5049], ["O", 0.7943, 0.4534, 0.5905], ["Lu", 0.9306, 0.2641, 0.922], ["Ta", 0.6535, 0.1685, 0.097], ["Ta", 0.4016, 0.5289, 0.0849], ["Ta", 0.6685, 0.5066, 0.0199], ["O", 0.0749, 0.3002, 0.2917], ["O", 0.8038, 0.1328, 0.0017], ["O", 0.2908, 0.9298, 0.7121], ["Ta", 0.1479, 0.0532, 0.7317], ["O", 0.1448, 0.6948, 0.5589], ["O", 0.8371, 0.8797, 0.6462], ["O", 0.5381, 0.1393, 0.9773], ["Ta", 0.9637, 0.5531, 0.854], ["Ta", 0.4133, 0.945, 0.5847], ["O", 0.3458, 0.9639, 0.2335], ["Lu", 0.6489, 0.6381, 0.3214], ["O", 0.8275, 0.2403, 0.2455], ["O", 0.0037, 0.4347, 0.9982], ["O", 0.9738, 0.8004, 0.4577], ["O", 0.2305, 0.1197, 0.3845], ["O", 0.1032, 0.6397, 0.8184], ["O", 0.7006, 0.0396, 0.2016], ["Lu", 0.0428, 0.6271, 0.3911], ["O", 0.6623, 0.7552, 0.7844], ["O", 0.0076, 0.6736, 0.1954], ["Ta", 0.5042, 0.3805, 0.5238], ["Lu", 0.0099, 0.7879, 0.6631], ["Lu", 0.681, 0.1214, 0.3941], ["O", 0.5075, 0.8155, 0.6106], ["O", 0.8577, 0.0095, 0.3741], ["O", 0.2383, 0.3375, 0.916], ["Lu", 0.1862, 0.6825, 0.1222], ["Lu", 0.2467, 0.7654, 0.8354], ["O", 0.5509, 0.5369, 0.168], ["Lu", 0.9058, 0.0631, 0.1791], ["O", 0.3893, 0.2928, 0.4009], ["O", 0.4434, 0.277, 0.8009], ["Lu", 0.1372, 0.9293, 0.3999], ["O", 0.5365, 0.5447, 0.9256], ["O", 0.063, 0.895, 0.8171], ["O", 0.5248, 0.024, 0.6929], ["O", 0.6776, 0.9559, 0.508], ["Ta", 0.8711, 0.3204, 0.6363], ["Ta", 0.3823, 0.7983, 0.3028], ["O", 0.5435, 0.7968, 0.3088], ["O", 0.7829, 0.2462, 0.7698], ["O", 0.8974, 0.6336, 0.7098], ["O", 0.0116, 0.311, 0.5252], ["O", 0.9196, 0.6864, 0.9636], ["Ta", 0.8127, 0.857, 0.4475], ["O", 0.813, 0.2347, 0.487], ["Ta", 0.6607, 0.8945, 0.687], ["Lu", 0.1403, 0.3366, 0.1029], ["O", 0.5959, 0.4646, 0.4113], ["O", 0.5849, 0.2402, 0.5658], ["O", 0.2174, 0.1825, 0.6458], ["O", 0.0668, 0.9719, 0.226], ["O", 0.173, 0.4961, 0.4431], ["O", 0.4675, 0.0544, 0.4372], ["O", 0.1948, 0.7496, 0.3069], ["O", 0.3313, 0.638, 0.7016], ["O", 0.9034, 0.4891, 0.3481], ["Ta", 0.2799, 0.5947, 0.5395], ["O", 0.7775, 0.5139, 0.8847], ["Lu", 0.605, 0.176, 0.7716], ["Lu", 0.7057, 0.5974, 0.6803], ["Lu", 0.2007, 0.2977, 0.4799], ["O", 0.9715, 0.3969, 0.7621], ["Lu", 0.1955, 0.0135, 0.0889], ["O", 0.0444, 0.1686, 0.0564], ["O", 0.711, 0.0053, 0.8073], ["O", 0.2506, 0.4907, 0.1622], ["Ta", 0.382, 0.1404, 0.3074], ["O", 0.6899, 0.3427, 0.0593], ["O", 0.4252, 0.368, 0.0356], ["Ta", 0.3551, 0.2244, 0.9452], ["O", 0.7473, 0.6247, 0.1233], ["O", 0.3153, 0.8717, 0.4623], ["O", 0.2149, 0.8381, 0.0127], ["O", 0.883, 0.9042, 0.057], ["O", 0.3359, 0.4263, 0.5929], ["O", 0.3922, 0.6464, 0.4233], ["Lu", 0.8867, 0.9777, 0.8678], ["O", 0.7994, 0.7792, 0.2857], ["O", 0.376, 0.6982, 0.1624], ["Ta", 0.9228, 0.3237, 0.3601], ["O", 0.3184, 0.6076, 0.9498], ["O", 0.2555, 0.0886, 0.8974], ["O", 0.0024, 0.1265, 0.7971], ["O", 0.5475, 0.4768, 0.6658], ["O", 0.3046, 0.1823, 0.1313], ["Ta", 0.8769, 0.7416, 0.1206], ["O", 0.0891, 0.9782, 0.5886]]}, "run_times": ["r²SCAN and HSE06 on the channel's crystal in our DFT code (4 atoms): 11 s on 16 vCPUs (Intel Xeon).", "melt, quench and vibrations of the glass with PET-MAD, 6 runs (96 atoms): 1,146 to 2,656 s each on 4 vCPUs (AMD EPYC, Intel Xeon).", "r²SCAN relaxation of the glass in our DFT code, 6 runs (96 atoms): 163 to 670 s each on 16 vCPUs (AMD EPYC, Intel Xeon).", "levels of the glass in our DFT code, once with HSE06 and twice with dielectric-dependent PBE0, 6 runs (96 atoms): 315 to 1,113 s each on 16 vCPUs (AMD EPYC, Intel Xeon).", "melt and quench of the insulator on the channel with PET-MAD, 10 runs (279 atoms): 763 to 3,593 s each on 16 vCPUs (AMD EPYC, Intel Xeon).", "r²SCAN relaxation of the stack in our DFT code, 10 runs (369 atoms): 353 to 608 s each on 16 vCPUs (AMD EPYC, Intel Xeon)."]}